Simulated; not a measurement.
{"formula": "Ca2Au2AsP", "space_group": "P-6m2", "property": "plasma frequency and Fermi velocity", "method": {"name": "r²SCAN", "program": "The DFT code and BoltzTraP2 26.3.1", "known_error": "In our tests on 28 metals, its plasma frequencies missed the measured ones by 13% in the median and were mostly too high, most of all in the magnets Fe and FeSn, at 1.7 and 2.6 times the measured."}, "notes": ["BoltzTraP2 interpolated the bands from 15480 irreducible k-points. The sums over the Fermi surface are at 300 K, without spin–orbit coupling. The plasma frequency is Drude's, unscreened. All electrons are taken to have one mean free path λ, which isn't calculated. Correlations that make electrons heavier are left out."], "caution": "Some of these results are doubtful; see the notes after them.", "structure": {"cell": {"a": 4.342, "c": 7.943}, "sites": [["Ca", "2g", 0, 0, 0.2454], ["Au", "1c", "1/3", "2/3", 0], ["Au", "1f", "2/3", "1/3", 0.5], ["As", "1d", "1/3", "2/3", 0.5], ["P", "1e", "2/3", "1/3", 0]], "relaxed_in": "r²SCAN", "starting_structure": "a calculated one from the Open Quantum Materials Database"}, "values": {"plasma_frequency_eV": 1.32, "rms_fermi_velocity_1e5_m_per_s": 6.91, "resistivity_times_mean_free_path_1e-16_ohm_m2": 209, "lowest_plasma_frequency_eV": 0.41, "highest_plasma_frequency_eV": 1.59, "resistivity_times_mean_free_path_along_best_axis_1e-16_ohm_m2": 148, "resistivity_times_mean_free_path_along_worst_axis_1e-16_ohm_m2": null}, "ground_state": {"method": "r²SCAN", "program": "dft", "energy_above_hull_meV_per_atom": 9, "magnetic_order": "none"}, "notes_on_the_results": {"notes": ["The plasma frequency is 1.59 eV in the ab plane and 0.41 along c, with a root mean square of 1.32. On their own k-mesh, these sums have 0.030 states per eV and atom at the Fermi level.", "The resistivity times λ is 148 × 10⁻¹⁶ Ω m² in the ab plane and 1100 along c, with a harmonic mean of 209. A product of over 999 isn't given as a value, since it is only rough, and the k-mesh's noise can make it far too low.", "In this method it has few carriers, whose number rests on a slight overlap of the bands, so these figures are only rough."]}, "run_times": {"this_property": ["r²SCAN single point with band energies, 2 runs (6 atoms, 405 k-points): 16 s (bands at 64 k-points) and 24 s (bands at 135 k-points) on 4 vCPUs (AMD EPYC).", "r²SCAN single point with band energies, 20 runs (6 atoms, 405 k-points): from 9 s (bands at 320 k-points) to 36 s (bands at 1,935 k-points) on 16 vCPUs (AMD EPYC), summing to 7.4 min.", "BoltzTraP2, band interpolation and Boltzmann transport, 5 runs (6 atoms, 6 bands): from 3 s (64 irreducible k-points) to 45 s (2,028 irreducible k-points) on 4 vCPUs (AMD EPYC), summing to 66 s.", "BoltzTraP2, band interpolation and Boltzmann transport, 2 runs (6 atoms, 6 bands): 4.8 min (5,627 irreducible k-points) and 30 min (15,480 irreducible k-points) on 32 vCPUs (AMD EPYC).", "Together these used 21 vCPU-hours."]}}